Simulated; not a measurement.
{"formula": "CaMoO3", "space_group": "Pnma", "property": "vacancy", "of": {"defect": "Ca vacancy", "charge": 0}, "method": {"name": "r²SCAN+U (U = 2.7 eV on Mo) supercell, relaxed in a fixed cell", "program": "dft"}, "notes": ["It is in an antiferromagnetic supercell of 80 atoms that repeats every 11.0 Å.", "In the compound the chemical potential of Ca is at most its element's, and wherever it is lower, the vacancy costs less by as much.", "Only the neutral defect was calculated, though in a crystal with a gap a charged one may cost less.", "The remaining notes are on the crystal's structure and ground state.", "A real form can lie above another if it is made at high pressure or temperature. DFT can also misrank two forms, as r²SCAN puts rutile above anatase, and hcp Co above bcc.", "The gap in r²SCAN+U may be too narrow, but a U on Mo or W can also open a gap in a crystal that is really a metal.", "r²SCAN+U can choose the wrong magnetic order, or give one to a crystal that really has none."], "caution": "The crystal's structure or ground state is in some doubt; see the notes after the results.", "structure": {"cell": {"a": 5.666, "b": 7.728, "c": 5.479}, "sites": [["Ca", "4c", 0.054, 0.25, 0.4831], ["Mo", "4a", 0, 0, 0], ["O", "4c", 0.47, 0.25, 0.5969], ["O", "8d", 0.2102, 0.5517, 0.6932]], "relaxed_in": "r²SCAN+U (U = 2.7 eV on Mo)", "starting_structure": "a measured one from the Crystallography Open Database"}, "values": {"formation_energy_with_its_atom_put_in_its_element_eV": 5.57, "element_as": "fcc Ca (space group Fm-3m)", "change_of_net_moment_muB": 2.0}, "ground_state": {"method": "r²SCAN+U", "program": "dft", "energy_above_hull_meV_per_atom": 6, "magnetic_order": "antiferromagnetic", "kind_of_order_is_decided_in_this_method": false}, "notes_on_the_results": {"notes": ["Relaxing moves the nearest atoms: 8 O by 0.06 to 0.17 Å outwards.", "The crystal's gap in r²SCAN+U is 1.26 eV, and the vacancy leaves no level deep in it, and no free electrons or holes.", "If Ca's charge in the crystal is +2, as was assumed, its vacancy leaves two holes. A U can hold them on single atoms, so relaxations were started with them on chosen atoms, and with none chosen. In the lowest, they go mainly to 1 Mo at 3.2 Å and 1 Mo at 3.3 Å from the empty site. The moment within those atoms' spheres is 0.4 μB, against 1.0 in the crystal. Of the three starts, one ended in that state. The start on 1 Mo at 3.2 Å and 1 Mo at 6.3 Å ended with them on 1 Mo at 3.2 Å and 1 Mo at 6.3 Å, 0.20 eV higher. The start with none chosen ended with them on 1 Mo at 3.3 Å and 1 Mo at 3.7 Å, 0.14 eV higher, and with a net moment of 0.0 μB in the cell against the lowest's 2.0. No start put a lone hole on a single anion. Other placements may be lower.", "A learned potential (PET-OMat) gave DFT its first guess, and found no other low minimum by pushing the atoms around this vacancy. Two further starting structures for DFT had a new bond between two of the vacancy's anions. Those gave no clearly lower form. Also relaxed: the same site from a starting structure with bonded anions, 0.06 eV higher (its largest move is O's 0.20 Å).", "The remaining notes are on the crystal's structure and ground state.", "The crystal lies 6 meV per atom above another structure of this formula, one from the Materials Project in space group P2_1/c, which starts out like this one and relaxes to a lower minimum.", "Against the structure on which the magnetic orders were first compared, the lowest one's relaxation strains the crystal by up to 2.0% and shifts atoms by up to 0.06 Å."]}, "run_times": {"this_property": ["The learned potential PET-OMat, relaxations of a supercell with a vacancy (79 atoms, 1 defect position): 60 s on 16 vCPUs (AMD EPYC).", "r²SCAN+U relaxation in a fixed cell, 10 runs (8 k-points, spin-polarised): from 1.8 min (80 atoms, 5 steps) to 12 min (79 atoms, 18 steps) on 16 vCPUs (AMD EPYC), summing to 64 min.", "r²SCAN+U single point (20 atoms, 32 k-points, spin-polarised): 15 s on 4 vCPUs (AMD EPYC).", "r²SCAN+U single point, 3 runs (spin-polarised): from 11 s (20 atoms, 64 k-points) to 2.0 min (79 atoms, 16 k-points) on 16 vCPUs (AMD EPYC), summing to 3.7 min.", "Together these used 18 vCPU-hours.", "Its runs, timed or not, include those on the perfect crystal, but not any shared ones behind its element's energy."]}}